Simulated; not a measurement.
{"formula": "Fe2Ni9Rh", "space_group": "P4/mmm", "property": "optical response and colour of a metal", "method": {"name": "r²SCAN", "program": "dft", "known_error": "In our tests on 21 metals, its reflectance near 633 nm missed the measured one by 4 percentage points in the median, but by 19 to 28 in copper, TiN and AuAl₂, and in an earlier test by 38 in VN."}, "notes": ["The spectrum is that of independent particles, without local fields or spin–orbit coupling. The free electrons' damping isn't calculated, but taken as 0.1 eV. The transitions between bands are smeared by 0.1 eV, and their lifetimes, which would smooth peaks and dips, are left out.", "A reflectance is a flat surface's at normal incidence, and the colour is that of its mirror reflection in daylight. They and ε are means over polarisations. The film is free-standing and has that mean ε, and the sunlight is AM1.5G. The sphere is far smaller than the wavelength, and a value for a range is a mean over photon energy.", "These are the figures of the magnetic order that is given, and can change much with that order. The plasma energy and colour can be far off if the moments are false.", "The lowest plasmon is taken as the first energy at which ε₁ rises through zero with an ε₂ under 2, or under 5 if that zero is sharp.", "The remaining notes are on the crystal's structure and ground state.", "r²SCAN puts the magnetic metals Cr, Fe and Co too low in energy beside many of their compounds, so one that has been made can seem unstable, most of all where that element is among its competing phases.", "r²SCAN can give a metal moments that are too large, or that the real one lacks, and can choose the wrong order."], "caution": "The crystal's structure or ground state is in some doubt; see the notes after the results.", "structure": {"cell": {"a": 3.539, "c": 10.621}, "sites": [["Fe", "2g", 0, 0, 0.3359], ["Ni", "1c", 0.5, 0.5, 0], ["Ni", "2e", 0, 0.5, 0.5], ["Ni", "2h", 0.5, 0.5, 0.3357], ["Ni", "4i", 0, 0.5, 0.1722], ["Rh", "1a", 0, 0, 0]], "relaxed_in": "r²SCAN", "starting_structure": "a calculated one from the Alexandria database"}, "values": {"unscreened_plasma_energy_of_free_electrons_eV": 5.91, "least_unscreened_plasma_energy_over_polarisations_eV": 5.72, "polarisation_of_plasmon_and_onset": "none, as they are those of the mean ε", "lowest_plasmon_eV": null, "interband_onset_eV": null, "reflectance_percent": {"450 nm": 69, "550 nm": 67, "633 nm": 68, "650 nm": 68}, "permittivity_at_633_nm": {"ε1": -13, "ε2": 31}, "interband_ε2": {"0.5 eV": 52, "0.75 eV": 37, "1 eV": 36, "1.25 eV": 39, "1.5 eV": 38, "2 eV": 29, "3 eV": 14, "5 eV": 4.7}, "plasmonic_quality_−ε1/ε2_at_633_nm": 0.4, "colour_CIELAB": {"L*": 86, "a*": 1, "b*": -1, "C*": 1}, "sunlight_absorbed_by_an_opaque_piece_percent": 30, "daylight_through_a_10_nm_film_percent": 15, "width_of_hyperbolic_range_eV": 0.0, "absorption_of_a_small_sphere_in_water_um2_per_um3": {"400 to 700 nm": 11, "700 to 1350 nm": 3.6}, "mean_interband_ε2_from_800_to_2500_nm": 39}, "ground_state": {"method": "r²SCAN", "program": "dft", "energy_above_hull_meV_per_atom": 18, "magnetic_order": "ferromagnetic"}, "notes_on_the_results": {"notes": ["The free electrons' plasma energy is 5.91 eV (6.0 across c and 5.7 along c). The mean ε₁ first rises through zero at 10.18 eV, but with an ε₂ of 2.2 that is too damped to count as a plasmon. With such a loss a zero counts only if its width is under a fifth of its energy, and this one's width is 8.55 eV. The mean ε has no plasmon up to 24 eV.", "The mean ε₂ of the transitions between bands is already over 1 at 0.3 eV, the lowest energy that is looked at, so no onset is given.", "The absorption of a small sphere of it in water has no strong, clear peak between 0.5 and 5 eV, but rises to 111 μm² per μm³ by 5 eV. The sphere's plasmon needs ε₁ near −3.5 and a small ε₂.", "The remaining notes are on the crystal's structure and ground state.", "The ground state leaves out spin–orbit coupling, which is strong on Rh, and can change or remove the moments, and with them the order and any gap."]}, "run_times": {"this_property": ["r²SCAN single point with independent-particle optics (12 atoms, 726 k-points, 363-point k-mesh for the optics, 219 bands, k·p interpolation between the k-points, spin-polarised): 74 s on 16 vCPUs (AMD EPYC)."]}}